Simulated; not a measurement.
{"formula": "CsBiHgBr6", "space_group": "P312", "property": "band gap", "method": {"name": "HSE06, without phonons or spin–orbit coupling, but for the values that name the coupling", "program": "dft", "known_error": "In our tests on 56 compounds of Tl, Pb or Bi, HSE06 without spin–orbit coupling missed the measured gap by 0.5 eV on average, and was usually too wide."}, "notes": ["HSE06's band edges were sought on its k-mesh, at points where the ground state's bands lie at or near their edges, and where its own levels pointed to a narrower gap. So a place that symmetry doesn't fix is usually taken from those bands, and is only rough.", "The change that spin–orbit coupling makes to the gap is from HSE06 made self-consistent with it.", "In our tests on 16 gaps under 4 eV, HSE06 with the coupling was 0.2 eV narrower than measured on average, and it can be 1 eV narrower in an ionic crystal.", "Coordinates of k are in the reciprocal axes of the conventional cell."], "values": {"band_gap_eV": 3.48, "gap_type": "indirect", "valence_top_at": "near k = (0.33, 0.33, 0.49)", "conduction_bottom_at": "Γ", "least_direct_gap_eV": 3.64, "least_direct_gap_at": "Γ", "band_gap_with_spin_orbit_eV": 3.18, "gap_type_with_spin_orbit": "indirect, but nearly direct", "least_direct_gap_with_spin_orbit_eV": 3.21}, "structure": {"cell": {"a": 7.339, "c": 7.806}, "sites": [["Cs", "1a", 0, 0, 0], ["Bi", "1d", "1/3", "2/3", 0.5], ["Hg", "1f", "2/3", "1/3", 0.5], ["Br", "6l", 0.3795, 0.0054, 0.7138]], "relaxed_in": "r²SCAN+rVV10", "starting_structure": "a calculated one from the Alexandria database"}, "ground_state": {"method": "r²SCAN+rVV10", "program": "dft", "energy_above_hull_meV_per_atom": 58, "band_gap_eV": 2.87, "band_gap_with_spin_orbit_eV": 2.72, "magnetic_order": "none"}, "run_times": {"this_property": ["HSE06 single point with band energies, 2 runs (9 atoms): 25 s (12 k-points, bands at 2 k-points) and 41 s (3×3×3 k-mesh, bands at 7 k-points) on 16 vCPUs (Intel Xeon).", "HSE06+SOC single point with band energies (9 atoms, 12 k-points, bands at 2 k-points): 3.4 min on 16 vCPUs (Intel Xeon).", "Together these used 71 vCPU-minutes."]}}